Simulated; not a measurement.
{"formula": "Tl2MgSiS4", "space_group": "I-42m", "property": "band gap", "method": {"name": "HSE06, without phonons or spin–orbit coupling, but for the values that name the coupling", "program": "dft", "known_error": "In our tests on 56 compounds of Tl, Pb or Bi, HSE06 without spin–orbit coupling missed the measured gap by 0.5 eV on average, and was usually too wide."}, "notes": ["HSE06's band edges were sought on its k-mesh, at points where the ground state's bands lie at or near their edges, and where its own levels pointed to a narrower gap. So a place that symmetry doesn't fix is usually taken from those bands, and is only rough.", "The change that spin–orbit coupling makes to the gap is from HSE06 made self-consistent with it.", "In our tests on 16 gaps under 4 eV, HSE06 with the coupling was 0.2 eV narrower than measured on average, and it can be 1 eV narrower in an ionic crystal.", "Coordinates of k are in the reciprocal axes of the conventional cell."], "values": {"band_gap_eV": 1.44, "gap_type": "indirect", "valence_top_at": "near k = (0, 0, 0.62)", "conduction_bottom_at": "zone-boundary point k = (1, 0, 0)", "least_direct_gap_eV": 1.55, "least_direct_gap_at": "zone-boundary point k = (1, 0, 0)", "band_gap_with_spin_orbit_eV": 1.23, "least_direct_gap_with_spin_orbit_eV": 1.34}, "structure": {"cell": {"a": 7.847, "c": 6.293}, "sites": [["Tl", "4c", 0, 0.5, 0], ["Mg", "2a", 0, 0, 0], ["Si", "2b", 0, 0, 0.5], ["S", "8i", 0.152, 0.152, 0.2889]], "relaxed_in": "r²SCAN", "starting_structure": "a calculated one from the Alexandria database"}, "ground_state": {"method": "r²SCAN", "program": "dft", "energy_above_hull_meV_per_atom": 35, "band_gap_eV": 1.19, "band_gap_with_spin_orbit_eV": 0.97, "magnetic_order": "none"}, "run_times": {"this_property": ["HSE06 single point with band energies, 2 runs (8 atoms): 8 s (3×3×3 k-mesh, bands at 2 k-points) and 31 s (5×5×5 k-mesh, bands at 4 k-points) on 16 vCPUs (Intel Xeon).", "HSE06+SOC single point with band energies (8 atoms, 3×3×3 k-mesh, bands at 2 k-points): 68 s on 16 vCPUs (Intel Xeon).", "Together these used 29 vCPU-minutes."]}}